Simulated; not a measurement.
{"formula": "Mo3S4", "space_group": "P-1", "property": "phonon spectrum", "method": {"name": "harmonic phonons by finite displacements in r²SCAN", "program": "The DFT code for the forces and phonopy 4.13 for the interpolation, with our own scripts for the force constants and sums", "known_error": "In our tests on crystals that r²SCAN makes magnetic metals, the highest optical frequency at Γ, without any longitudinal shift, was typically 4% from the measured one and at worst 19% (12 crystals), but it gave a stable ferromagnet (hcp Co) a large imaginary mode in two programs."}, "notes": ["The force constants are from frozen waves at 8 distinct wavevectors, on a superlattice that is at least 12 Å across.", "The k-mesh stands for a supercell 38 Å across, and not the 48 or more that we aim at in a metal, to keep within our limits on one calculation's memory and time.", "The electrons are smeared by 0.15 eV, which weakens any anomaly that comes from the Fermi surface.", "The sums over the modes are given whether or not the crystal survives to each temperature, and leave out anharmonicity, thermal expansion, the electrons' part and the spins' part.", "The k-points can move a metal's low modes far: in our tests a denser mesh raised one by half in one metal, and made a large imaginary one real in another.", "The spectrum is that of this magnetic state, and weak moments that the real metal lacks could hide an instability.", "An instability that the Fermi surface causes between the calculated wavevectors could be missed, as could a weak one to a uniform strain.", "The Debye temperature is that of a Debye spectrum with the same mean frequency, and can lie far from the usual one, which rests on the sound waves.", "The dispersion's lines are in the reciprocal axes of the conventional cell, and run from Γ up to the wave that doubles the primitive cell. A point with * is interpolated, which is least sure for the lowest branches, and can make a real mode imaginary.", "Wavevectors q are in the reciprocal axes of the conventional cell.", "The remaining notes are on the crystal's structure and ground state.", "The measured crystal that matches it was made under high pressure, and may be only metastable at normal pressure.", "A real form can lie above another if it is made at high pressure or temperature. DFT can also misrank two forms, as r²SCAN puts rutile above anatase, and hcp Co above bcc."], "caution": "Some of these results are doubtful; see the notes after them.", "values": {"has_imaginary_modes": false, "highest_frequency_cm-1": 428, "optical_frequencies_at_gamma_cm-1": [121, 124, 152, 158, 163, 170, 171, 176, 184, 187, 195, 206, 207, 219, 222, 233, 253, 273, 290, 294, 301, 307, 314, 315, 321, 336, 339, 343, 350, 354, 368, 375, 377, 389, 390, 404, 404, 417, 427], "frequencies_at_zone_boundary_cm-1": {"q = (0, 1/2, 1/2)": [67, 77, 116, 122, 126, 141, 151, 157, 160, 165, 175, 184, 185, 193, 196, 201, 202, 206, 237, 254, 282, 289, 302, 310, 313, 317, 325, 327, 331, 337, 340, 345, 353, 358, 370, 375, 384, 390, 392, 413, 421, 424], "q = (0, 1/2, 0)": [84, 94, 108, 118, 130, 132, 133, 153, 160, 168, 170, 172, 182, 184, 204, 211, 211, 231, 240, 245, 285, 289, 298, 303, 306, 310, 320, 324, 337, 340, 345, 345, 364, 368, 373, 375, 388, 390, 391, 409, 420, 423], "q = (1/2, 0, 1/2)": [86, 100, 116, 131, 136, 150, 159, 160, 162, 172, 179, 184, 186, 194, 199, 199, 220, 228, 237, 240, 281, 290, 303, 307, 310, 312, 315, 326, 334, 344, 346, 348, 356, 357, 366, 372, 381, 392, 401, 403, 415, 420], "q = (1/2, 1/2, 0)": [98, 114, 119, 130, 131, 146, 148, 151, 167, 175, 178, 178, 188, 188, 195, 195, 221, 223, 230, 231, 279, 299, 300, 306, 315, 317, 325, 327, 336, 339, 345, 348, 356, 357, 368, 368, 379, 393, 396, 413, 417, 422], "q = (0, 0, 1/2)": [98, 103, 104, 111, 134, 140, 143, 150, 156, 162, 178, 182, 182, 184, 198, 200, 203, 218, 233, 250, 265, 297, 299, 304, 310, 316, 322, 328, 337, 338, 344, 351, 354, 364, 371, 372, 383, 389, 406, 410, 413, 420], "q = (1/2, 0, 0)": [100, 105, 108, 117, 139, 148, 149, 158, 168, 171, 172, 180, 186, 196, 201, 205, 222, 224, 233, 249, 279, 293, 300, 304, 316, 316, 328, 329, 336, 341, 342, 350, 354, 356, 362, 368, 382, 387, 403, 409, 413, 420], "q = (1/2, 1/2, 1/2)": [103, 121, 126, 126, 134, 141, 146, 156, 156, 162, 169, 175, 181, 190, 200, 201, 215, 224, 234, 244, 278, 301, 304, 306, 312, 318, 324, 327, 337, 344, 349, 351, 353, 357, 362, 372, 381, 391, 391, 412, 418, 423]}, "dispersion_cm-1": {"(ζ, 0, 0)": {"ζ = 0": [0, 0, 0, 121, 124, 152, 158, 163, 170, 171, 176, 184, 187, 195, 206, 207, 219, 222, 233, 253, 273, 290, 294, 301, 307, 314, 315, 321, 336, 339, 343, 350, 354, 368, 375, 377, 389, 390, 404, 405, 417, 427], "ζ = 1/4*": [52, 64, 98, 122, 142, 145, 151, 160, 167, 171, 174, 180, 186, 196, 202, 206, 216, 229, 233, 251, 277, 290, 295, 300, 313, 316, 321, 324, 335, 342, 345, 351, 352, 360, 370, 374, 386, 389, 404, 406, 416, 423], "ζ = 1/2": [100, 105, 108, 117, 139, 148, 149, 158, 168, 171, 172, 180, 186, 196, 201, 205, 222, 224, 233, 249, 279, 293, 300, 304, 316, 316, 328, 329, 336, 341, 342, 350, 354, 356, 362, 368, 382, 387, 403, 409, 413, 420]}, "(0, ζ, 0)": {"ζ = 0": [0, 0, 0, 121, 124, 152, 158, 163, 170, 171, 176, 184, 187, 195, 206, 207, 219, 222, 233, 253, 273, 290, 294, 301, 307, 314, 315, 321, 336, 339, 343, 350, 354, 368, 375, 377, 389, 390, 404, 405, 417, 427], "ζ = 1/4*": [53, 55, 78, 114, 137, 146, 148, 161, 164, 167, 170, 179, 183, 189, 204, 209, 217, 230, 233, 250, 278, 292, 293, 303, 308, 311, 318, 321, 339, 339, 343, 348, 360, 367, 374, 377, 388, 391, 395, 410, 417, 426], "ζ = 1/2": [84, 94, 108, 118, 130, 132, 133, 153, 160, 168, 170, 172, 182, 184, 204, 211, 211, 231, 240, 245, 285, 289, 298, 303, 306, 310, 320, 324, 337, 340, 345, 345, 364, 368, 373, 375, 388, 390, 391, 409, 420, 423]}, "(0, 0, ζ)": {"ζ = 0": [0, 0, 0, 121, 124, 152, 158, 163, 170, 171, 176, 184, 187, 195, 206, 207, 219, 222, 233, 253, 273, 290, 294, 301, 307, 314, 315, 321, 336, 339, 343, 350, 354, 368, 375, 377, 389, 390, 404, 405, 417, 427], "ζ = 1/4*": [54, 55, 93, 119, 137, 141, 146, 154, 163, 168, 177, 181, 186, 194, 196, 205, 210, 226, 231, 251, 269, 293, 296, 303, 309, 316, 317, 323, 337, 339, 343, 352, 353, 367, 371, 377, 386, 389, 405, 407, 415, 424], "ζ = 1/2": [98, 103, 104, 111, 134, 140, 143, 150, 156, 162, 178, 182, 182, 184, 198, 200, 203, 218, 233, 250, 265, 297, 299, 304, 310, 316, 322, 328, 337, 338, 344, 351, 354, 364, 371, 372, 383, 389, 406, 410, 413, 420]}}, "density_of_states": {"bin_width_cm-1": 25, "percent_of_modes": [0, 0, 1, 3, 5, 7, 10, 10, 7, 5, 1, 5, 11, 10, 10, 7, 7, 0]}, "mean_frequency_cm-1": 263, "mean_frequency_by_element_cm-1": {"Mo": 201, "S": 310}, "debye_temperature_of_the_mean_frequency_K": 505, "widest_gap_cm-1": 11, "branch_groups": [{"branches": 20, "range_cm-1": [0, 254], "kinetic_energy_percent": {"Mo": 73, "S": 27}}, {"branches": 22, "range_cm-1": [265, 428], "kinetic_energy_percent": {"S": 84, "Mo": 16}}], "zero_point_energy_meV_per_atom": 49.0, "vibrational_free_energy_meV_per_atom": {"50 K": 49, "100 K": 47, "200 K": 37, "298 K": 17, "600 K": -82, "1000 K": -272}, "vibrational_entropy_J_per_K_mol_atoms": {"50 K": 1.0, "100 K": 5.1, "200 K": 15.0, "298 K": 23.0, "600 K": 39.1, "1000 K": 51.6}, "isochoric_heat_capacity_J_per_K_mol_atoms": {"50 K": 2.8, "100 K": 9.7, "200 K": 18.4, "298 K": 21.6, "600 K": 24.0, "1000 K": 24.6}, "isochoric_specific_heat_at_298_K_J_per_g_K": 0.363, "mean_on_site_force_constant_N_per_m": {"Mo": 268, "S": 195}, "rms_displacement_along_one_axis_at_298_K_Å": {"Mo": 0.059, "S": 0.067}, "rms_displacement_along_one_axis_at_0_K_Å": {"Mo": 0.032, "S": 0.044}, "rms_displacement_by_axis_at_298_K_Å": {"Mo": {"a": 0.061, "b": 0.06, "c": 0.059}, "S": {"a": 0.065, "b": 0.068, "c": 0.066}}}, "structure": {"cell": {"a": 6.394, "b": 6.653, "c": 6.833, "alpha": 104.18, "beta": 117.53, "gamma": 103.95}, "sites": [["Mo", "2i", 0.0155, 0.0136, 0.3074], ["Mo", "2i", 0.2876, 0.5017, 0.0057], ["Mo", "2i", 0.4428, 0.9815, 0.6766], ["S", "2i", 0.0115, 0.705, 0.4301], ["S", "2i", 0.0579, 0.7689, 0.9769], ["S", "2i", 0.4475, 0.2143, 0.0324], ["S", "2i", 0.4622, 0.2788, 0.5464]], "relaxed_in": "r²SCAN", "starting_structure": "a measured one from the Crystallography Open Database"}, "ground_state": {"method": "r²SCAN", "program": "dft", "energy_above_hull_meV_per_atom": 74, "magnetic_order": "antiferromagnetic"}, "notes_on_the_results": {"notes": ["The zone's boundary is listed only where a wave doubles the cell. The softest mode there has 74% of its kinetic energy on Mo and 26% on S.", "It's calculated as a metal, without LO–TO splitting, so if the real crystal has a gap, the top of each band of modes may be too low.", "The forces are those of its calculated antiferromagnetic order at 0 K.", "The remaining notes are on the crystal's structure and ground state.", "Another structure of this formula, a measured one (COD 1539033) in space group R-3, lies 23 meV per atom below the crystal.", "DFT often gives a metal weak moments that the real one lacks, so this one's may not be real."]}, "run_times": {"this_property": ["r²SCAN single point, 190 runs (spin-polarised): from 38 s (28 atoms, 108 k-points) to 3.5 min (56 atoms, 54 k-points) on 16 vCPUs (AMD EPYC), summing to 6.4 h.", "phonopy, phonon spectrum and thermal properties from given force constants (14 atoms): 3 s on 4 vCPUs (AMD EPYC).", "phonopy, phonon density of states from given force constants (14 atoms): 2 s on 4 vCPUs (AMD EPYC).", "phonopy, phonon dispersion from given force constants (14 atoms): 2 s on 4 vCPUs (AMD EPYC).", "Together these used 103 vCPU-hours."]}}